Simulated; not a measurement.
{"formula": "NiTe2", "space_group": "P-3m1", "property": "relaxed structure and ground state", "method": {"name": "PBEsol", "program": "dft", "in_general": "The crystal is relaxed with density functional theory in a plane-wave PAW code, using PBEsol, a GGA functional, with spin. DFT starts from a learned potential's guess (PET-MAD or PET-OMat) where that lies near the starting structure, and from the starting structure too where the guess goes far. A few collinear magnetic orders are tried wherever a moment survives, and the relaxation keeps the starting symmetry unless such an order lowers it. All this is at 0 K, for perfectly ordered crystals, without zero-point energy, spin–orbit coupling, a Hubbard U or long-range dispersion forces."}, "structure": {"cell": {"a": 3.834, "c": 5.137}, "sites": [["Ni", "1a", 0, 0, 0], ["Te", "2d", "1/3", "2/3", 0.2515]], "relaxed_in": "PBEsol", "starting_structure": "a measured one from the Crystallography Open Database", "before_relaxation": {"space_group": "P-3m1", "cell": {"a": 3.869, "c": 5.308}, "sites": [["Ni", "1a", 0, 0, 0], ["Te", "2d", "1/3", "2/3", 0.25]]}}, "values": {"volume_Å3_per_atom": 21.8, "density_g_per_cm3": 7.97, "formation_energy_eV_per_atom": -0.26, "band_gap_eV": 0.0, "magnetic_order": "none"}, "measured": ["Measured at an unlisted temperature: a = 3.869 Å and c = 5.308 Å (Tengner, Zeitschrift für anorganische und allgemeine Chemie 239, 126, 1938; COD 1539163). Cells that old were often given in kX units, and so may be 0.2% too short. The relaxed volume is 5.0% smaller. In the measured cell, the relaxed fractional coordinates put every atom within 0.01 Å of its measured place."], "notes_on_the_results": {"notes": ["Relaxed NiTe₂: space group P-3m1, 3 atoms in the primitive cell, 21.80 Å³ per atom, 7.97 g/cm³", "Neighbours: Ni has 6 Te at 2.56 Å [NiTe₆ octahedron, angles 83 to 97°]. Te has 3 Ni at 2.56 Å. The shortest Ni–Ni distance is 3.83 Å.", "The strongest bonds, judged by their lengths, form layers, and the shortest contact between those is Te–Te at 3.38 Å.", "Formation energy: −0.260 eV per atom, from ferromagnetic fcc Ni (space group Fm-3m) and trigonal Te (space group P3_121).", "Magnetism: no moments. No lower state came from starting with parallel or opposed spins.", "Band gap (PBEsol): none, so it is a metal. The density of states at the Fermi level, averaged over about 0.1 eV, is 0.54 per eV per atom."]}, "run_times": {"this_calculation": ["PBEsol single point, 10 runs: from 4 s (3 atoms, 486 k-points, light settings) to 14 s (6 atoms, 432 k-points, spin-polarised, light settings) on 4 vCPUs, summing to 65 s.", "PBEsol relaxation (3 atoms, 700 k-points, 5 steps): 7 s on 4 vCPUs (AMD EPYC).", "PBEsol relaxation (3 atoms, 3,757 k-points, 5 steps): 6 s on 16 vCPUs (AMD EPYC).", "PBEsol single point with band energies (3 atoms, 800 k-points, bands at 406 k-points): 7 s on 4 vCPUs (AMD EPYC).", "Together these used 6.9 vCPU-minutes."]}}